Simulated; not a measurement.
{"formula": "Rb2TlScBr6", "space_group": "R-3", "property": "spin–orbit splittings at the band edges", "method": {"name": "r²SCAN with spin–orbit coupling", "program": "dft", "known_error": "In our tests on 11 semiconductors with no atom heavier than tellurium, r²SCAN's split-off energies were typically 5% under the measured ones (in Carrier and Wei, arXiv:cond-mat/0403409), while its gaps are usually too narrow, and its spin splittings have had only one test against measurement (Sakano et al., arXiv:1205.3005)."}, "notes": ["The bands, and so the gap, were made self-consistent with spin–orbit coupling, with no atom moved.", "The crystal has an inversion, which with time reversal keeps every level twofold, so no band's spins are split.", "Coordinates of k are in the reciprocal axes of the conventional cell.", "The remaining notes are on the crystal's structure and ground state.", "The gap of a halide in r²SCAN+rVV10 is typically 25 to 35% too narrow, by our tests.", "With spin–orbit coupling a gap in r²SCAN+rVV10 is usually too narrow, so it needn't be nearer the real one than the gap without."], "values": {"r²SCAN_gap_without_the_coupling_eV": 3.23, "r²SCAN_gap_with_the_coupling_eV": 3.13, "valence_top_at": "zone-boundary point k = (0.5, 0, 0.5)", "conduction_bottom_at": "zone-boundary point k = (0, 0, 1.5)", "valence_spin_splitting_meV": 0, "valence_spin_splitting_coefficient_α_eV_Å": 0, "conduction_split_off_energy_eV": 0.14, "conduction_spin_splitting_meV": 0, "conduction_spin_splitting_coefficient_α_eV_Å": 0}, "structure": {"cell": {"a": 8.267, "c": 18.096}, "sites": [["Rb", "6c", 0, 0, 0.2545], ["Tl", "3a", 0, 0, 0], ["Sc", "3b", 0, 0, 0.5], ["Br", "18f", 0.0474, 0.4353, 0.2503]], "relaxed_in": "r²SCAN+rVV10", "starting_structure": "a calculated one from the Open Quantum Materials Database"}, "ground_state": {"method": "r²SCAN+rVV10", "program": "dft", "energy_above_hull_meV_per_atom": 34, "magnetic_order": "none"}, "notes_on_the_results": {"notes": ["Without the coupling, the conduction edge at the zone-boundary point k = (0, 0, 1.5) has three levels within 170 meV. With it, the second pair of levels there lies 184 meV higher than the first, and the third 241 meV higher. That fits one threefold level which the crystal field has split, with a split-off energy of 136 meV, though the levels' orbitals weren't examined.", "Without the coupling, the valence edge isn't a threefold level that lies clear of the other bands, so it gets no split-off energy.", "The remaining notes are on the crystal's structure and ground state.", "Another structure of this formula, one from Alexandria in space group P2_1/c, lies 13 meV per atom below the crystal."]}, "run_times": {"this_property": ["r²SCAN single point, 2 runs (10 atoms): 12 s (3×3×3 k-mesh) and 18 s (5×5×5 k-mesh) on 4 vCPUs (Intel Xeon).", "r²SCAN single point with band energies, 3 runs (10 atoms, 3×3×3 k-mesh): from 8 s (bands at 15 k-points) to 25 s (bands at 49 k-points) on 4 vCPUs (Intel Xeon), summing to 48 s.", "r²SCAN+SOC single point with band energies (10 atoms, 3×3×3 k-mesh, with a search for the band edges over many further k-points): 6 s on 16 vCPUs (Intel Xeon).", "Together these used 6.8 vCPU-minutes."]}}